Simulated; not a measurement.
{"formula": "InS", "space_group": "Pnnm", "property": "point defect", "of": {"defect": "Se on S's site"}, "method": {"name": "r²SCAN supercell at one k-point, searched from several starting structures in PBEsol, corrected for its size, and set against HSE06's band edges", "program": "VASP 6.6.1, with our DFT code for the band edges and the permittivity, and pydefect 0.10.1 for the correction", "known_error": "This sort of defect wasn't checked systematically, but donors' levels deeper than 0.1 eV were 0.4 eV from measured ones on average, and anion vacancies' 0.6 eV; formation energies were 0.5 eV off for Schottky and Frenkel pairs, nearly all in halides, and a like calculation of neutral oxygen vacancies was 0.8 eV off."}, "notes": ["Charges from +2 to −2 were calculated, in a supercell of 48 atoms whose images lie 10.2 Å apart. There, at one mean-value k-point, away from Γ, VASP relaxed 15 defect structures with PBEsol, and then, with r²SCAN, the best at each charge that the defect held. A relaxation stops, often at its first step in the second functional, once it is predicted to gain under 4 meV more in the first or 8 meV in the second, and that gain is counted. One that runs out of steps may have up to 50 meV left. The size correction (after Kumagai and Oba) uses a static permittivity of 12.7 to 15.5 by axis.", "The remaining notes are on the crystal's structure and ground state.", "The gap in r²SCAN is typically 20 to 30% too narrow, by our tests."], "caution": "Some of these results are doubtful; see the notes after them.", "values": {"host_band_gap_eV": 2.2, "stable_charges": [2, 0], "transition_levels": [{"charges": "+2/0", "above_valence_band_eV": 0.03, "below_conduction_band_eV": 2.17}], "formation_energy_with_fermi_level_at_valence_band_top_eV": {"+2": 0.09, "0": 0.15}, "formation_energy_with_fermi_level_in_mid_gap_eV": 0.15, "growth_for_these_energies": {"favours_the_defect": "most", "chemical_potentials_from_elements_at_0_K_eV": {"Se": -0.99, "S": -1.03}, "in_equilibrium_with": ["solid InSe from the Materials Project"]}}, "structure": {"cell": {"a": 4.703, "b": 10.658, "c": 3.964}, "sites": [["In", "4g", 0.124, 0.1194, 0], ["S", "4g", 0.0417, 0.6552, 0]], "relaxed_in": "r²SCAN", "starting_structure": "a measured one from the Crystallography Open Database"}, "ground_state": {"method": "r²SCAN", "program": "our DFT code", "energy_above_hull_meV_per_atom": 0, "magnetic_order": "none"}, "notes_on_the_results": {"notes": ["Aligned by the mean electrostatic potential, HSE06's valence-band top lies 0.28 eV below r²SCAN's, and its conduction-band bottom 0.13 eV above r²SCAN's, whose gap is 1.79 eV with the supercell's settings. Unless it is said below, a deep level stays put while those edges move, so its depth changes by that edge's shift.", "The level (+2/0) takes more than one electron at once (negative U), and there the charge +1 lies at most 0.03 eV higher (as 0 with a free hole).", "At a charge of 0, it has 3 In at 2.61 to 2.65 Å, where S had 3 In at 2.53 to 2.56 Å. At a charge of +2, it has 1 S at 2.24 Å and 1 In at 2.76 Å, where S had 3 In at 2.53 to 2.56 Å, and lies 0.6 Å off the site, and 2 In atoms have moved 0.8 to 0.9 Å away from the defect's site.", "That near the valence-band top, and at so high a charge, (+2/0) may not lie in the gap at all, given the error of the correction for the cell's size.", "The level (+2/0) lies inside r²SCAN's own valence band, and would leave the gap if it moved with that edge to HSE06's. An electron that might trap itself beside it wasn't sought. Only the nearest neighbours are listed, so longer bonds may be left out.", "Another form of this crystal is 5 meV per atom lower, so this one may be unstable to a distortion that this supercell can't hold.", "The remaining notes are on the crystal's structure and ground state.", "Its volume ends 7% larger than in the measured structure from which it began, which is beyond the usual error."]}, "run_times": {"this_property": ["Our DFT code, r²SCAN single point (8 atoms, 48 k-points): 4 s on 4 vCPUs (AMD EPYC).", "Our DFT code, HSE06 single point with band energies (8 atoms, 64 k-points, bands at 6 k-points): 62 s on 16 vCPUs (AMD EPYC).", "Our DFT code, r²SCAN single point with band energies (8 atoms, 96 k-points, bands at 4 k-points): 6 s on 4 vCPUs (AMD EPYC).", "Our DFT code, r²SCAN DFPT Γ-point phonons, permittivity and Born charges with their ground state (8 atoms, 80 k-points, further k-points of its own for the field's response): 22 s on 16 vCPUs (AMD EPYC).", "pydefect, finite-size charge corrections, 17 runs: 2 to 3 s each on 4 vCPUs, summing to 41 s.", "Its runs, timed or not, include those on the perfect crystal, and any on an element, but not those behind its hull of competing phases."]}}